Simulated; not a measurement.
{"series": "ZnO with 1 X on cation sites and 1 cation vacancy, in a cell of 48 formula units, stress-free", "what_changes": "the element X", "about": "These values are gathered from the members' own records, and the series may have further members that aren't given here. A pair of members is compared in the methods that have both. The methods disagree on it if two put it in opposite orders, each by more than any stated margin, and it's otherwise too close to tell if one is within that margin. Signs are counted likewise. A percentage is null where the mean size is within the margin. Agreement between methods doesn't show that they're right.", "quantities": [{"quantity": "the rock salt phase's energy over the wurtzite phase's, in meV per formula unit", "methods_and_checks": ["DFT, from structures that the learned potential PET-MAD proposed. Each semilocal functional has its own relaxations, and any other method is a single point on those of r²SCAN+rVV10. Rock salt's cations are always quasi-random. The nearest checks against measurements follow, for r²SCAN+rVV10. The dopant's share past which rock salt is lower than wurtzite, against where it first appears in films: 33% off on 4 values (mark 25%). This missed our marks. It's 49% against 35 to 40% in AlScN, 37% against 58% in ZnMgO, and 19% against 30% in AlCrN."], "members": [{"member": "Si", "r²SCAN+rVV10": 124.0, "r²SCAN": 177.1, "PBEsol": 189.1, "LDA": 177.8, "HSE06": 231.3}, {"member": "Ge", "r²SCAN+rVV10": 112.4, "r²SCAN": 165.9, "PBEsol": 181.6, "LDA": 170.5, "HSE06": 222.0}, {"member": "Sn", "r²SCAN+rVV10": 108.7, "r²SCAN": 161.9, "PBEsol": 180.9, "LDA": 170.9, "HSE06": 217.6}, {"member": "Ti", "r²SCAN+rVV10": 113.9, "r²SCAN": 167.5, "PBEsol": 186.1, "LDA": 174.5, "HSE06": 222.9}, {"member": "Zr", "r²SCAN+rVV10": 112.4, "r²SCAN": 164.6, "PBEsol": 181.6, "LDA": 171.7, "HSE06": 217.8}, {"member": "Hf", "r²SCAN+rVV10": 111.3, "r²SCAN": 164.5, "PBEsol": 182.1, "LDA": 171.6, "HSE06": 219.6}, {"member": "Ce", "r²SCAN+rVV10": 128.4, "r²SCAN": 179.3, "PBEsol": 193.4, "LDA": 185.6, "HSE06": 231.0}], "agreement": {"margin": 2.0, "all methods": {"on_each_member's_sign": {"agree": 7, "disagree": 0}, "on_each_pair's_order": {"agree": 12, "disagree": 0, "too_close_to_tell": 9}}, "r²SCAN against r²SCAN+rVV10": {"on_each_member's_sign": {"agree": 7, "disagree": 0}, "on_each_pair's_order": {"agree": 16, "disagree": 0, "too_close_to_tell": 5}, "mean_difference": 52.8, "mean_absolute_difference_as_percent_of_the_mean_size": 45.6, "mean_absolute_difference_in_changes_between_members_as_percent_of_their_mean_size": 12.6}, "PBEsol against r²SCAN+rVV10": {"on_each_member's_sign": {"agree": 7, "disagree": 0}, "on_each_pair's_order": {"agree": 13, "disagree": 0, "too_close_to_tell": 8}, "mean_difference": 69.1, "mean_absolute_difference_as_percent_of_the_mean_size": 59.6, "mean_absolute_difference_in_changes_between_members_as_percent_of_their_mean_size": 43.5}, "LDA against r²SCAN+rVV10": {"on_each_member's_sign": {"agree": 7, "disagree": 0}, "on_each_pair's_order": {"agree": 13, "disagree": 0, "too_close_to_tell": 8}, "mean_difference": 58.8, "mean_absolute_difference_as_percent_of_the_mean_size": 50.7, "mean_absolute_difference_in_changes_between_members_as_percent_of_their_mean_size": 39.8}, "HSE06 against r²SCAN+rVV10": {"on_each_member's_sign": {"agree": 7, "disagree": 0}, "on_each_pair's_order": {"agree": 13, "disagree": 0, "too_close_to_tell": 8}, "mean_difference": 107.0, "mean_absolute_difference_as_percent_of_the_mean_size": 92.6, "mean_absolute_difference_in_changes_between_members_as_percent_of_their_mean_size": 34.7}}}, {"quantity": "the wurtzite phase's gap, in eV", "methods_and_checks": ["DFT, from structures that the learned potential PET-MAD proposed. Each semilocal functional has its own relaxations, and any other method is a single point on those of r²SCAN+rVV10. The gap counts a defect's level. The nearest checks against measurements follow. The HSE06 gap, against AlScN, AlBN, AlYN and ZnMgO films: 12% off on 13 values (mark 10%); the changes are 39% off; 7 of 8 go the right way. This missed our marks."], "members": [{"member": "Si", "r²SCAN+rVV10": 1.16, "r²SCAN": 1.2, "PBEsol": 0.67, "LDA": 0.77, "HSE06": 2.46}, {"member": "Ge", "r²SCAN+rVV10": 1.1, "r²SCAN": 1.14, "PBEsol": 0.61, "LDA": 0.7, "HSE06": 2.39}, {"member": "Sn", "r²SCAN+rVV10": 0.9, "r²SCAN": 0.92, "PBEsol": 0.41, "LDA": 0.48, "HSE06": 2.17}, {"member": "Ti", "r²SCAN+rVV10": 1.2, "r²SCAN": 1.23, "PBEsol": 0.71, "LDA": 0.8, "HSE06": 2.49}, {"member": "Zr", "r²SCAN+rVV10": 1.09, "r²SCAN": 1.12, "PBEsol": 0.61, "LDA": 0.7, "HSE06": 2.37}, {"member": "Hf", "r²SCAN+rVV10": 1.04, "r²SCAN": 1.07, "PBEsol": 0.55, "LDA": 0.63, "HSE06": 2.33}, {"member": "Ce", "r²SCAN+rVV10": 1.21, "r²SCAN": 1.2, "PBEsol": 0.78, "LDA": 0.87, "HSE06": 2.56}], "agreement": {"margin": 0.03, "all methods": {"on_each_member's_sign": {"agree": 7, "disagree": 0}, "on_each_pair's_order": {"agree": 17, "disagree": 0, "too_close_to_tell": 4}}, "r²SCAN against r²SCAN+rVV10": {"on_each_member's_sign": {"agree": 7, "disagree": 0}, "on_each_pair's_order": {"agree": 17, "disagree": 0, "too_close_to_tell": 4}, "mean_difference": 0.0257, "mean_absolute_difference_as_percent_of_the_mean_size": 2.6, "mean_absolute_difference_in_changes_between_members_as_percent_of_their_mean_size": 14.4}, "PBEsol against r²SCAN+rVV10": {"on_each_member's_sign": {"agree": 7, "disagree": 0}, "on_each_pair's_order": {"agree": 19, "disagree": 0, "too_close_to_tell": 2}, "mean_difference": -0.48, "mean_absolute_difference_as_percent_of_the_mean_size": 43.6, "mean_absolute_difference_in_changes_between_members_as_percent_of_their_mean_size": 15.2}, "LDA against r²SCAN+rVV10": {"on_each_member's_sign": {"agree": 7, "disagree": 0}, "on_each_pair's_order": {"agree": 18, "disagree": 0, "too_close_to_tell": 3}, "mean_difference": -0.393, "mean_absolute_difference_as_percent_of_the_mean_size": 35.7, "mean_absolute_difference_in_changes_between_members_as_percent_of_their_mean_size": 22.0}, "HSE06 against r²SCAN+rVV10": {"on_each_member's_sign": {"agree": 7, "disagree": 0}, "on_each_pair's_order": {"agree": 18, "disagree": 0, "too_close_to_tell": 3}, "mean_difference": 1.3, "mean_absolute_difference_as_percent_of_the_mean_size": 117.8, "mean_absolute_difference_in_changes_between_members_as_percent_of_their_mean_size": 21.2}}}, {"quantity": "the barrier to uniform reversal by the layered hexagonal structure, in meV per formula unit", "methods_and_checks": ["DFT, from structures that the learned potential PET-MAD proposed. Each semilocal functional has its own relaxations, and any other method is a single point on those of r²SCAN+rVV10. A barrier is its top over the starting state, so it leaves out the larger climb from any lower structure on the way. Barriers have no measured values. The nearest checks against measurements follow, for r²SCAN+rVV10. The steepest slope of a uniform reversal's energy against its polarisation, in stress-free cells, against alloy films' coercive fields: 4.0 times as large on 9 values (mark 50%). This missed our marks. In clamped AlScN it's 6 times. Films switch by nuclei and moving walls. That slope's relative changes, against those of coercive fields: the changes are 39% off; 12 of 14 go the right way. This met our marks."], "members": [{"member": "Si", "r²SCAN+rVV10": 99.3, "r²SCAN": 110.5, "PBEsol": 110.5, "LDA": 111.2, "HSE06": 122.1}, {"member": "Ge", "r²SCAN+rVV10": 92.2, "r²SCAN": 103.5, "PBEsol": 105.2, "LDA": 106.1, "HSE06": 115.7}, {"member": "Sn", "r²SCAN+rVV10": 76.1, "r²SCAN": 86.8, "PBEsol": 91.2, "LDA": 92.1, "HSE06": 97.3}, {"member": "Ti", "r²SCAN+rVV10": 88.2, "r²SCAN": 99.4, "PBEsol": 102.5, "LDA": 103.1, "HSE06": 111.2}, {"member": "Zr", "r²SCAN+rVV10": 83.3, "r²SCAN": 92.8, "PBEsol": 95.7, "LDA": 97.7, "HSE06": 101.8}, {"member": "Hf", "r²SCAN+rVV10": 76.2, "r²SCAN": 86.6, "PBEsol": 90.0, "LDA": 91.0, "HSE06": 97.3}, {"member": "Ce", "r²SCAN+rVV10": 110.1, "r²SCAN": 117.7, "PBEsol": 118.6, "LDA": 125.4, "HSE06": 134.5}], "agreement": {"margin": 2.0, "all methods": {"on_each_member's_sign": {"agree": 7, "disagree": 0}, "on_each_pair's_order": {"agree": 20, "disagree": 0, "too_close_to_tell": 1}}, "r²SCAN against r²SCAN+rVV10": {"on_each_member's_sign": {"agree": 7, "disagree": 0}, "on_each_pair's_order": {"agree": 20, "disagree": 0, "too_close_to_tell": 1}, "mean_difference": 10.3, "mean_absolute_difference_as_percent_of_the_mean_size": 11.5, "mean_absolute_difference_in_changes_between_members_as_percent_of_their_mean_size": 9.7}, "PBEsol against r²SCAN+rVV10": {"on_each_member's_sign": {"agree": 7, "disagree": 0}, "on_each_pair's_order": {"agree": 20, "disagree": 0, "too_close_to_tell": 1}, "mean_difference": 12.6, "mean_absolute_difference_as_percent_of_the_mean_size": 14.1, "mean_absolute_difference_in_changes_between_members_as_percent_of_their_mean_size": 17.4}, "LDA against r²SCAN+rVV10": {"on_each_member's_sign": {"agree": 7, "disagree": 0}, "on_each_pair's_order": {"agree": 20, "disagree": 0, "too_close_to_tell": 1}, "mean_difference": 14.5, "mean_absolute_difference_as_percent_of_the_mean_size": 16.2, "mean_absolute_difference_in_changes_between_members_as_percent_of_their_mean_size": 9.9}, "HSE06 against r²SCAN+rVV10": {"on_each_member's_sign": {"agree": 7, "disagree": 0}, "on_each_pair's_order": {"agree": 20, "disagree": 0, "too_close_to_tell": 1}, "mean_difference": 22.1, "mean_absolute_difference_as_percent_of_the_mean_size": 24.7, "mean_absolute_difference_in_changes_between_members_as_percent_of_their_mean_size": 15.5}}}, {"quantity": "the barrier on the lowest free path found, in meV per formula unit", "methods_and_checks": ["DFT, from structures that the learned potential PET-MAD proposed. Each semilocal functional has its own relaxations, and any other method is a single point on those of r²SCAN+rVV10. A barrier is its top over the starting state, so it leaves out the larger climb from any lower structure on the way. On a free path the rows of atoms needn't reverse in step, so its barrier depends on the cell's size. The main method is r²SCAN+rVV10. The other methods have only the saddle that is highest in the main one. Barriers have no measured values. The nearest checks against measurements follow, for r²SCAN+rVV10. The steepest slope of a uniform reversal's energy against its polarisation, in stress-free cells, against alloy films' coercive fields: 4.0 times as large on 9 values (mark 50%). This missed our marks. In clamped AlScN it's 6 times. Films switch by nuclei and moving walls. That slope's relative changes, against those of coercive fields: the changes are 39% off; 12 of 14 go the right way. This met our marks."], "members": [{"member": "Si", "r²SCAN+rVV10": 59.2, "r²SCAN": 54.4, "PBEsol": 52.3, "LDA": 59.3, "HSE06": 48.1}, {"member": "Ge", "r²SCAN+rVV10": 59.1, "r²SCAN": 54.2, "PBEsol": 52.1, "LDA": 59.0, "HSE06": 48.0}, {"member": "Sn", "r²SCAN+rVV10": 55.4, "r²SCAN": 51.0, "PBEsol": 49.3, "LDA": 55.8, "HSE06": 45.6}, {"member": "Ti", "r²SCAN+rVV10": 57.5, "r²SCAN": 52.9, "PBEsol": 50.7, "LDA": 57.4, "HSE06": 47.1}, {"member": "Zr", "r²SCAN+rVV10": 56.1, "r²SCAN": 50.1, "PBEsol": 48.0, "LDA": 56.2, "HSE06": 42.7}, {"member": "Hf", "r²SCAN+rVV10": 56.3, "r²SCAN": 52.0, "PBEsol": 50.2, "LDA": 56.7, "HSE06": 46.6}, {"member": "Ce", "r²SCAN+rVV10": 60.7, "r²SCAN": 54.9, "PBEsol": 52.9, "LDA": 60.4, "HSE06": 47.4}], "agreement": {"margin": 2.0, "all methods": {"on_each_member's_sign": {"agree": 7, "disagree": 0}, "on_each_pair's_order": {"agree": 5, "disagree": 0, "too_close_to_tell": 16}}, "r²SCAN against r²SCAN+rVV10": {"on_each_member's_sign": {"agree": 7, "disagree": 0}, "on_each_pair's_order": {"agree": 9, "disagree": 0, "too_close_to_tell": 12}, "mean_difference": -4.97, "mean_absolute_difference_as_percent_of_the_mean_size": 8.6, "mean_absolute_difference_in_changes_between_members_as_percent_of_their_mean_size": 32.9}, "PBEsol against r²SCAN+rVV10": {"on_each_member's_sign": {"agree": 7, "disagree": 0}, "on_each_pair's_order": {"agree": 9, "disagree": 0, "too_close_to_tell": 12}, "mean_difference": -6.97, "mean_absolute_difference_as_percent_of_the_mean_size": 12.1, "mean_absolute_difference_in_changes_between_members_as_percent_of_their_mean_size": 38.6}, "LDA against r²SCAN+rVV10": {"on_each_member's_sign": {"agree": 7, "disagree": 0}, "on_each_pair's_order": {"agree": 10, "disagree": 0, "too_close_to_tell": 11}, "mean_difference": 0.0714, "mean_absolute_difference_as_percent_of_the_mean_size": 0.4, "mean_absolute_difference_in_changes_between_members_as_percent_of_their_mean_size": 13.3}, "HSE06 against r²SCAN+rVV10": {"on_each_member's_sign": {"agree": 7, "disagree": 0}, "on_each_pair's_order": {"agree": 5, "disagree": 0, "too_close_to_tell": 16}, "mean_difference": -11.3, "mean_absolute_difference_as_percent_of_the_mean_size": 19.5, "mean_absolute_difference_in_changes_between_members_as_percent_of_their_mean_size": 75.5}}}, {"quantity": "the polarisation that reverses by the layered hexagonal structure, in μC/cm²", "methods_and_checks": ["DFT, from structures that the learned potential PET-MAD proposed. Each semilocal functional has its own relaxations, and any other method is a single point on those of r²SCAN+rVV10. The nearest checks against measurements follow, for r²SCAN+rVV10. The polarisation, against the remanent one of AlScN, AlBN, AlYN, AlGdN, GaScN and ZnMgO films: 7% off on 15 values (mark 10%); the changes are 37% off; 6 of 6 go the right way. This met our marks."], "members": [{"member": "Si", "r²SCAN+rVV10": 85.4, "r²SCAN": 84.8, "PBEsol": 85.6, "LDA": 88.2}, {"member": "Ge", "r²SCAN+rVV10": 85.1, "r²SCAN": 84.5, "PBEsol": 85.2, "LDA": 87.9}, {"member": "Sn", "r²SCAN+rVV10": 80.6, "r²SCAN": 80.2, "PBEsol": 81.2, "LDA": 83.7}, {"member": "Ti", "r²SCAN+rVV10": 84.8, "r²SCAN": 84.3, "PBEsol": 85.1, "LDA": 87.7}, {"member": "Zr", "r²SCAN+rVV10": 79.5, "r²SCAN": 79.1, "PBEsol": 79.9, "LDA": 82.3}, {"member": "Hf", "r²SCAN+rVV10": 80.1, "r²SCAN": 79.8, "PBEsol": 80.8, "LDA": 83.3}, {"member": "Ce", "r²SCAN+rVV10": 88.6, "r²SCAN": 88.0, "PBEsol": 88.9, "LDA": 91.5}], "agreement": {"margin": 0.3, "all methods": {"on_each_member's_sign": {"agree": 7, "disagree": 0}, "on_each_pair's_order": {"agree": 19, "disagree": 0, "too_close_to_tell": 2}}, "r²SCAN against r²SCAN+rVV10": {"on_each_member's_sign": {"agree": 7, "disagree": 0}, "on_each_pair's_order": {"agree": 19, "disagree": 0, "too_close_to_tell": 2}, "mean_difference": -0.486, "mean_absolute_difference_as_percent_of_the_mean_size": 0.6, "mean_absolute_difference_in_changes_between_members_as_percent_of_their_mean_size": 3.5}, "PBEsol against r²SCAN+rVV10": {"on_each_member's_sign": {"agree": 7, "disagree": 0}, "on_each_pair's_order": {"agree": 19, "disagree": 0, "too_close_to_tell": 2}, "mean_difference": 0.371, "mean_absolute_difference_as_percent_of_the_mean_size": 0.4, "mean_absolute_difference_in_changes_between_members_as_percent_of_their_mean_size": 6.4}, "LDA against r²SCAN+rVV10": {"on_each_member's_sign": {"agree": 7, "disagree": 0}, "on_each_pair's_order": {"agree": 19, "disagree": 0, "too_close_to_tell": 2}, "mean_difference": 2.93, "mean_absolute_difference_as_percent_of_the_mean_size": 3.5, "mean_absolute_difference_in_changes_between_members_as_percent_of_their_mean_size": 4.5}}}]}